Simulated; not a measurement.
{"formula": "RbLiPb2Cl6", "space_group": "R3", "property": "refractive index and optical absorption", "method": {"name": "r²SCAN+rVV10 by independent particles, moved to HSE06's gap, without excitons, local fields, phonons or spin–orbit coupling", "program": "dft", "known_error": "In our tests on 54 crystals with direct gaps over 1.2 eV, it missed the refractive index measured below the gap by 3% on average, while Abbe numbers were about a quarter too high, and absorption near the edge was often only half the measured."}, "notes": ["The onsets share the error of HSE06's gap. In our tests on 56 compounds of Tl, Pb or Bi, HSE06 without spin–orbit coupling missed the measured gap by 0.5 eV on average, and was usually too wide.", "If this is a halide perovskite, its gap with the coupling is far too narrow: in our tests by 0.5 eV with germanium, and in static cubic cells by 1.1 to 2.1 with tin and 1.5 with lead.", "Coordinates of k are in the reciprocal axes of the conventional cell.", "The remaining notes are on the crystal's structure and ground state.", "Without spin–orbit coupling, the gap in r²SCAN+rVV10 of a halide of Tl or Pb is typically about 10% too narrow.", "With spin–orbit coupling a gap in r²SCAN+rVV10 is usually too narrow, so it needn't be nearer the real one than the gap without."], "caution": "Some of these results are doubtful; see the notes after them.", "values": {"refractive_index_at_long_wavelengths": 1.9, "electronic_permittivity": 3.6, "refractive_index_at_589_nm": 1.96, "refractive_index_at_589_nm_by_polarisation": {"across c": 1.96, "along c": 1.95}, "birefringence_at_long_wavelengths": 0.011, "birefringence_at_589_nm": 0.011, "abbe_number": 20, "onset_of_direct_absorption_at_1_per_μm_eV": 4.32, "onset_above_band_gap_eV": 0.14, "onset_of_direct_absorption_at_10_per_μm_eV": 4.53, "direct_absorption_at_589_nm_per_μm": 0, "efficiency_of_an_ideal_solar_cell_0.5_μm_thick_by_direct_absorption_percent": 0.0}, "structure": {"cell": {"a": 7.301, "c": 19.264}, "sites": [["Rb", "3a", 0, 0, 0], ["Li", "3a", 0, 0, 0.4752], ["Pb", "3a", 0, 0, 0.276], ["Pb", "3a", 0, 0, 0.7921], ["Cl", "9b", 0.0193, 0.3223, 0.5448], ["Cl", "9b", 0.0348, 0.6118, 0.0501]], "relaxed_in": "r²SCAN+rVV10", "starting_structure": "a calculated one from the Alexandria database"}, "ground_state": {"method": "r²SCAN+rVV10", "program": "dft", "energy_above_hull_meV_per_atom": 92, "magnetic_order": "none"}, "notes_on_the_results": {"notes": ["Every transition is moved up by 0.48 eV, which makes the least direct gap 4.32 eV, as in HSE06. The band gap in HSE06 is 4.18 eV, and without phonons nothing is absorbed between the two.", "The transition across r²SCAN+rVV10's least direct gap, at a point near k = (0.07, −0.05, 0.17), is allowed: its Kane energy 2|p|²/m is 1.85 eV, as a mean over polarisations (1.4 across c and 2.8 along c). Another strong transition lies only 0.14 eV higher, and isn't counted.", "Up to 11 eV, the mean ε₂, smoothed by 0.1 eV, has peaks of 4.2 at 5.2 eV and 5.3 at 6.4 eV.", "Spin–orbit coupling, which is left out, narrows the least direct gap by 1.11 eV, and may move the onsets by as much. A solar cell's efficiency could be far from this one."]}, "run_times": {"this_property": ["HSE06 single point with band energies (10 atoms, 16 k-points, bands at 2 k-points): 15 s on 16 vCPUs (Intel Xeon).", "r²SCAN+rVV10 single point with independent-particle optics (10 atoms, 4×4×4 k-mesh, 94 bands, k·p interpolation between the k-points): 42 s on 4 vCPUs (Intel Xeon).", "r²SCAN+rVV10 single point with independent-particle optics (10 atoms, 4×4×4 k-mesh, 1 k-point for the optics, 26 empty bands): 51 s on 4 vCPUs (Intel Xeon).", "Together these used 10 vCPU-minutes."]}}